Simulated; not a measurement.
{"formula": "C14H20N2NaO2P", "space_group": "Cc", "property": "relaxed structure and formation energy", "method": {"name": "r²SCAN+rVV10", "program": "dft", "known_error": "On molecular and organic crystals with hydrogen in our tests, none with a Hubbard U, it put 14 formation energies 0.1 eV per atom below their measured enthalpies, and made volumes 5% too small, on average. Its competing phases and elements may have used one too. Put on one zero, their energies agreed within 0.13 meV per atom in nine of ten, but about one magnetic run in fifty ended in another state."}, "notes": ["The hull is built from a list of measured and predicted phases of these elements, in the same method. Most of those were relaxed by a learned potential and then loosely by DFT, which in a few left the potential's cell as it was.", "The formation energy leaves out zero-point energy, which matters with so much hydrogen.", "An organic compound can lie far above the hull and still keep, since its bonds change only over high barriers.", "The groups are judged by their atoms' distances, and leave out bonds to metals.", "A label such as C1 counts that element's sites, in the structure's order.", "Our list of phases has no other structure of this formula, so none was compared.", "The gap in r²SCAN+rVV10 is typically 20 to 30% too narrow, by our tests."], "structure": {"cell": {"a": 14.89, "b": 8.297, "c": 12.319, "beta": 95.03}, "sites": [["Na", "4a", 0.0089, 0.1687, -0.001], ["C", "4a", 0.0144, 0.3733, 0.3358], ["C", "4a", 0.0586, 0.4421, 0.5199], ["C", "4a", 0.0513, 0.297, 0.4436], ["C", "4a", 0.1833, 0.2361, 0.1635], ["C", "4a", 0.2354, 0.0766, 0.0235], ["C", "4a", 0.2291, 0.2971, 0.6991], ["C", "4a", 0.2266, 0.3535, 0.8065], ["C", "4a", 0.2668, 0.1456, 0.2086], ["C", "4a", 0.3147, 0.1156, 0.1055], ["C", "4a", 0.3012, 0.3315, 0.6395], ["C", "4a", 0.2963, 0.4447, 0.8563], ["C", "4a", 0.3724, 0.4257, 0.6873], ["C", "4a", 0.37, 0.4829, 0.7971], ["C", "4a", 0.449, -0.0045, 0.3747], ["P", "4a", 0.0098, 0.0789, 0.7311], ["O", "4a", 0.1615, 0.1743, 0.0542], ["O", "4a", 0.4923, 0.0575, 0.4754], ["N", "4a", 0.4484, 0.5297, 0.1405], ["N", "4a", 0.444, 0.4276, 0.3319], ["H", "4a", 0.0444, 0.4129, 0.6033], ["H", "4a", 0.0033, 0.2086, 0.4702], ["H", "4a", 0.0682, 0.435, 0.2973], ["H", "4a", 0.125, 0.4989, 0.5218], ["H", "4a", 0.1162, 0.2374, 0.4387], ["H", "4a", 0.1251, 0.216, 0.2098], ["H", "4a", 0.1733, 0.2251, 0.6637], ["H", "4a", 0.2164, 0.0507, 0.5282], ["H", "4a", 0.1691, 0.3236, 0.8511], ["H", "4a", 0.1964, 0.3657, 0.1586], ["H", "4a", 0.2466, 0.1061, 0.9394], ["H", "4a", 0.2484, 0.0308, 0.2443], ["H", "4a", 0.3035, 0.2867, 0.5569], ["H", "4a", 0.3066, 0.2161, 0.2699], ["H", "4a", 0.2951, 0.5142, 0.4398], ["H", "4a", 0.3489, 0.2253, 0.0816], ["H", "4a", 0.3637, 0.0177, 0.1136], ["H", "4a", 0.385, 0.062, 0.8903], ["H", "4a", 0.4356, 0.0974, 0.3198], ["H", "4a", 0.4818, 0.2131, 0.7785]], "relaxed_in": "r²SCAN+rVV10", "before_relaxation": {"source": "a measured one from the Crystallography Open Database", "space_group": "Cc", "cell": {"a": 15.402, "b": 8.621, "c": 12.5, "beta": 97.22}, "sites": [["Na", "4a", 0, 0.1807, 0], ["C", "4a", 0.0143, 0.3916, 0.3385], ["C", "4a", 0.0332, 0.4294, 0.5237], ["C", "4a", 0.0506, 0.3199, 0.4392], ["C", "4a", 0.1875, 0.2542, 0.1482], ["C", "4a", 0.2111, 0.0657, 0.0209], ["C", "4a", 0.235, 0.3062, 0.7223], ["C", "4a", 0.2399, 0.3727, 0.8247], ["C", "4a", 0.2643, 0.1636, 0.1924], ["C", "4a", 0.2957, 0.1067, 0.0915], ["C", "4a", 0.3013, 0.327, 0.6584], ["C", "4a", 0.3114, 0.4605, 0.8663], ["C", "4a", 0.3743, 0.4162, 0.6974], ["C", "4a", 0.3795, 0.4846, 0.8026], ["C", "4a", 0.4477, 0.0006, 0.369], ["P", "4a", 0.0119, 0.0572, 0.7278], ["O", "4a", 0.1501, 0.1777, 0.0516], ["O", "4a", 0.4821, 0.0528, 0.474], ["N", "4a", 0.4461, 0.553, 0.1458], ["N", "4a", 0.4547, 0.4311, 0.3302], ["H", "4a", 0.0012, 0.3767, 0.5772], ["H", "4a", 0.0221, 0.2189, 0.449], ["H", "4a", 0.0602, 0.4474, 0.3051], ["H", "4a", 0.0889, 0.47, 0.5613], ["H", "4a", 0.1144, 0.3029, 0.4407], ["H", "4a", 0.1445, 0.259, 0.2008], ["H", "4a", 0.1853, 0.2458, 0.6959], ["H", "4a", 0.1921, 0.0411, 0.5356], ["H", "4a", 0.1933, 0.3572, 0.8666], ["H", "4a", 0.205, 0.3614, 0.132], ["H", "4a", 0.2179, 0.0751, 0.9435], ["H", "4a", 0.248, 0.0767, 0.2377], ["H", "4a", 0.2973, 0.2811, 0.5888], ["H", "4a", 0.3087, 0.2292, 0.235], ["H", "4a", 0.3145, 0.4961, 0.4365], ["H", "4a", 0.3283, 0.1885, 0.0578], ["H", "4a", 0.3337, 0.0145, 0.1056], ["H", "4a", 0.3909, 0.0524, 0.8704], ["H", "4a", 0.4396, 0.0885, 0.3178], ["H", "4a", 0.4873, 0.1872, 0.7871]]}}, "values": {"formation_energy_eV_per_atom": -0.204, "energy_above_hull_meV_per_atom": 213, "cohesive_energy_eV_per_atom": 4.57, "band_gap_eV": 3.23, "gap_is_direct": true, "least_direct_gap_eV": 3.23, "density_g_per_cm3": 1.32, "volume_Å3_per_atom": 9.48, "magnetic_order": "none", "covalent_groups_of_non_metals_per_formula_unit": {"C4H8O": 2, "C6H4N2P": 1}, "dimensions_of_bonding": 1, "is_polar": true, "nearest_neighbours_Å": {"C–H": 1.08, "C–N": 1.37, "C–O": 1.44, "P–N": 1.65, "Na–O": 2.3}, "neighbours": {"Na": "2 O at 2.30 and 2.31 Å and 2 N at 2.34 Å [NaO₂N₂, with angles of 96 to 126°]", "C1, C3, C8 and C9": "2 H at 1.09 to 1.10 Å (108 to 109° apart) and 2 C at 1.51 to 1.53 Å (C–C–C 101 to 102°)", "C2, C4, C5 and C14": "2 H at 1.09 to 1.10 Å (109° apart), 1 O at 1.44 to 1.45 Å and 1 C at 1.51 to 1.52 Å (O–C–C 105 to 106°)", "C6, C7, C10 and C11": "1 H at 1.08 to 1.09 Å and 2 C at 1.38 to 1.41 Å (C–C–C 119 to 121°)", "C12 and C13": "1 N at 1.37 Å and 2 C at 1.40 to 1.44 Å", "P": "2 N at 1.65 Å (99° apart)", "O1 and O2": "2 C at 1.44 to 1.45 Å (109° apart) and 1 Na at 2.30 to 2.31 Å", "N1 and N2": "1 C at 1.37 Å, 1 P at 1.65 Å (C–N–P 107°) and 1 Na at 2.34 Å", "H1, H2, H3, H4, H5, H6, H7, H8, H9, H10, H11, H12, H13, H14, H15, H16, H17, H18, H19 and H20": "1 C at 1.08 to 1.10 Å"}, "lowest_mixture_of_other_formulas": [{"formula": "CH4", "space_group": "I-43m", "share_of_atoms": 0.5, "formation_energy_eV_per_atom": -0.258, "structure_is_from": "the Materials Project"}, {"formula": "C", "share_of_atoms": 0.25}, {"formula": "NaPO3NH3", "space_group": "P6_3", "share_of_atoms": 0.113, "formation_energy_eV_per_atom": -1.569, "structure_is_from": "the Materials Project"}, {"formula": "NH3", "space_group": "P2_13", "share_of_atoms": 0.05, "formation_energy_eV_per_atom": -0.365, "structure_is_from": "the Materials Project"}, {"formula": "P3N9H12", "space_group": "P2_1/c", "share_of_atoms": 0.05, "formation_energy_eV_per_atom": -0.457, "structure_is_from": "the Materials Project"}, {"formula": "Na2PO2N", "space_group": "Cmc2_1", "share_of_atoms": 0.037, "formation_energy_eV_per_atom": -1.892, "structure_is_from": "OQMD"}], "energy_above_that_mixture_meV_per_atom": 213}, "measured": ["Measured at 173 K: a = 15.402 Å, b = 8.621 Å, c = 12.500 Å and β = 97.22° (Schmid et al., Chemical communications (Cambridge, England), 2009; COD 7104178). The relaxed volume is 7.9% smaller. In the measured cell, the relaxed fractional coordinates put the farthest atom 0.79 Å from its measured place."], "notes_on_the_results": {"notes": ["DFT reaches this structure both by itself and after a learned potential has taken the relaxation's first steps. No distortion of lower symmetry was looked for, except any that an order of spins or orbitals brings, so the crystal may be unstable against one.", "Its volume ends 8% smaller than in the measured structure from which it began. The calculation leaves out thermal and zero-point expansion.", "The strongest bonds, judged by their lengths, form chains, and the shortest contact between those is H–H at 2.20 Å. Between atoms other than H it is C–C at 3.43 Å.", "The formation energy is relative to bcc Na, graphite, black P (measured enthalpies usually start from red P or else from white P, which lies higher), O₂ molecules, N₂ molecules and H₂ molecules.", "No moments survive from a start with parallel spins.", "The band gap is direct, at the zone-boundary point k = (1, 0, 0). Here k is in the reciprocal axes of the conventional cell."]}, "run_times": {"relaxation_and_ground_state": ["The learned potential PET-MAD, first guess at the structure, which DFT may not use (80 atoms): 46 s on 4 vCPUs (Intel Xeon).", "r²SCAN+rVV10 single point, 2 runs (80 atoms, 18 k-points, spin-polarised): 42 to 46 s each on 16 vCPUs (AMD EPYC).", "r²SCAN+rVV10 relaxation, 5 runs (80 atoms): from 19 s (18 k-points, 2 steps) to 1.7 min (18 k-points, 17 steps) on 16 vCPUs (AMD EPYC), summing to 4.9 min.", "r²SCAN+rVV10 single point with band energies, 2 runs (80 atoms, 18 k-points): 40 s (bands at 22 k-points) and 60 s (bands at 58 k-points) on 16 vCPUs (AMD EPYC).", "Together these used 2.2 vCPU-hours."]}}